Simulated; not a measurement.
{"formula": "BaLaAu2", "space_group": "Pmn2_1", "property": "Mössbauer parameters", "of": {"nucleus": "197Au"}, "method": {"name": "r²SCAN", "program": "dft", "known_error": "Those of linear gold(I) were 11 to 38% too small, and those of square-planar gold(III) up to 1.9 mm/s off, most of all where the measured one is near zero."}, "notes": ["Spin–orbit coupling is left out, which can move the gradients at and beside Au. In our tests it moved some heavy elements' by next to nothing, and Bi's in Bi₂Se₃ by over half.", "Where the asymmetry is near 1, the signs and Vzz's axis say little.", "The line was fitted to shifts from −1.47 to +2.45 mm/s, so one outside that range may be further off."], "values": {"sites": {"Au1": {"isomer_shift_mm_per_s": null, "quadrupole_splitting_mm_per_s": -1.78, "Vzz_1e21_V_per_m2": -15.2, "asymmetry": 0.82, "Vzz_axis": "along a"}, "Au2": {"isomer_shift_mm_per_s": null, "quadrupole_splitting_mm_per_s": 1.05, "Vzz_1e21_V_per_m2": 9.25, "asymmetry": 0.66, "Vzz_axis": "at 60° to its shortest bond (to La)"}}}, "structure": {"cell": {"a": 5.017, "b": 7.997, "c": 6.051}, "sites": [["Ba", "2a", 0, 0.0608, 0], ["La", "2a", 0, 0.5579, 0.1994], ["Au", "2a", 0, 0.2441, 0.5027], ["Au", "2a", 0, 0.6801, 0.6939]], "relaxed_in": "r²SCAN", "starting_structure": "a calculated one from the Open Quantum Materials Database"}, "ground_state": {"method": "r²SCAN", "program": "dft", "energy_above_hull_meV_per_atom": 22, "magnetic_order": "none"}, "notes_on_the_results": {"notes": ["The parameters are for atoms at rest. Velocities are for the γ ray of 77.3 keV. The splitting has the sign of eQVzz, for the ground level's tabulated quadrupole moment Q of +547 mb (Stone, IAEA, INDC(NDS)-0833, 2021). A site's number counts its element's sites in the structure's order.", "At Au1 the isomer shift comes out as +7.22 mm/s.", "At Au2 the isomer shift comes out as +7.10 mm/s.", "By Löwdin's projections in the DFT code, Au1's d orbitals hold 9.64 electrons, and dxy + dx²−y² − (dxz + dyz)/2 − dz² is +0.01, with z along the axis of Vzz; Au2's d orbitals hold 9.62 electrons, and dxy + dx²−y² − (dxz + dyz)/2 − dz² is −0.01, with z along the axis of Vzz. These counts move charge from anions to cations, so they compare only between sites with like neighbours, and to about 0.03 electron. A positive imbalance makes Vzz more positive, but uneven p orbitals, which aren't counted, often outweigh it.", "The isomer shift is against a source in Pt, from the density at the nucleus by a straight line that is fitted to the measured shifts of 12 sites. It misses those by nearly a fifth of their range, so the shift isn't given as a value."]}, "run_times": {"this_property": ["r²SCAN single point with electric field gradients (8 atoms, 1,664 k-points): 2.0 min on 16 vCPUs (Intel Xeon).", "r²SCAN single point with electric field gradients on a coarser k-mesh as a check (8 atoms, 768 k-points): 1.9 min on 4 vCPUs (AMD EPYC).", "r²SCAN single point (8 atoms, 400 k-points): 59 s on 4 vCPUs (AMD EPYC).", "Together these used 44 vCPU-minutes."]}}